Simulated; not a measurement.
{"formula": "Ti0.25Sn0.75S2", "space_group": "Fd-3m", "property": "random alloy", "of": {"alloy": "Ti1-xSnxS2", "x": 0.75}, "method": {"name": "r²SCAN on a special quasirandom cell of 96 atoms, at 0 K and without the entropy of mixing; the gap is HSE06's without spin–orbit coupling, self-consistent on one k-point, plus what a dense mesh adds in the end members, and with degenerate band edges averaged", "program": "The DFT code, and icet 4.0 for the arrangement", "known_error": "In our tests on 150 semiconductors to which it gave 1 to 4 eV, HSE06 missed the measured gap by 0.3 eV on average, and was up to about 1 eV too narrow in ionic ones."}, "notes": ["The distances are means over each shared site's 6 nearest atoms."], "caution": "Some of these results are doubtful; see the notes after them.", "structure": {"origin_choice": 2, "cell": {"a": 10.314}, "sites": [[{"Ti": 0.25, "Sn": 0.75}, "16c", 0, 0, 0], ["S", "32e", 0.2466, 0.2466, 0.2466]], "relaxed_in": "r²SCAN", "starting_structure": "one between the relaxed TiS2 and SnS2, both begun in the structure of TiS2, which is a calculated one from the Materials Project"}, "values": {"band_gap_eV": 1.48, "band_gap_with_spin_orbit_eV": null, "gap_type": null, "bowing_at_this_x_eV": null, "end_members_gaps_in_this_structure_eV": {"TiS2": 0.25, "SnS2": 2.07}, "mixing_energy_meV_per_atom": 34.1, "interaction_parameter_eV_per_shared_site": 0.545, "formation_energy_eV_per_atom": -0.702, "density_g_per_cm3": 4.0, "volume_Å3_per_atom": 22.86, "volume_above_vegards_law_percent": 0.9, "mean_nearest_neighbour_distances_Å": {"Ti–S": 2.47, "Sn–S": 2.57}}, "ground_state": {"method": "r²SCAN", "program": "dft", "energy_above_hull_meV_per_atom": 41}, "notes_on_the_results": {"notes": ["The valence top has only 41% of its weight at Γ and the conduction bottom has only 36% of its weight at Γ, unlike an end member's, so the gap counts as neither direct nor indirect. It may be narrower in a larger cell.", "The gap with spin–orbit coupling has no value, since the valence top's levels lie 0.06 eV apart in this cell, and the coupling moves them differently. Taken as it stands, the coupling's change of −0.03 eV would give 1.45 eV.", "The bowing has no value, since a band edge is unlike the end members'. Taken as they stand, the gaps would give 1.25 eV.", "That figure is of the gap at Γ, which is 0.25 eV in TiS2 and 2.20 in SnS2.", "Among measured and predicted phases the hull is of SnS2 (P-3m1) and TiS2 (P-3m1), and lies 7 meV per atom below the end members in this structure, from which the mixing energy is taken.", "The structure is the supercell's average, in TiS2's symmetry, and the atoms lie up to 0.23 Å from its sites. A learned potential took the relaxation's first steps, and DFT finished it.", "The formation energy is relative to grey Sn, ω-Ti (lower in r²SCAN than its usual form) and orthorhombic S₈."]}, "run_times": {"this_property": ["r²SCAN single point, 5 runs (12 atoms): from 4 s (5×5×5 k-mesh, spin-polarised, light settings) to 21 s (7×7×7 k-mesh) on 4 vCPUs, summing to 52 s.", "r²SCAN relaxation (12 atoms, 6×6×6 k-mesh, 4 steps): 20 s on 4 vCPUs (AMD EPYC 7R43).", "r²SCAN single point with band energies, 3 runs (12 atoms, 6×6×6 k-mesh): from 5 s (bands at 8 k-points) to 14 s (bands at 45 k-points) on 4 vCPUs (AMD EPYC), summing to 26 s.", "r²SCAN single point with band energies (12 atoms, 6×6×6 k-mesh, bands at 133 k-points): 6 s on 16 vCPUs (AMD EPYC).", "The learned potential PET-MAD, first guess at the structure, which DFT may not use (12 atoms): 19 s on 4 vCPUs (AMD EPYC).", "r²SCAN single point, 5 runs (12 atoms): from 7 s (3×3×3 k-mesh, spin-polarised) to 8 s (4×4×4 k-mesh) on 4 vCPUs (AMD EPYC), summing to 37 s.", "r²SCAN relaxation, 3 runs (12 atoms, 3×3×3 k-mesh): from 7 s (2 steps) to 9 s (6 steps) on 4 vCPUs (AMD EPYC), summing to 24 s.", "r²SCAN relaxation (96 atoms, 2×2×2 k-mesh, 8 steps): 2.1 min on 16 vCPUs (AMD EPYC).", "r²SCAN single point with band energies, 4 runs (12 atoms): from 6 s (2×2×2 k-mesh, bands at 2 k-points) to 9 s (3×3×3 k-mesh, bands at 21 k-points) on 4 vCPUs (AMD EPYC), summing to 29 s.", "r²SCAN single point with band energies (96 atoms, 1 k-point, bands at 7 k-points): 48 s on 16 vCPUs (AMD EPYC).", "The learned potential PET-MAD, relaxations of the shaken end members, with the choice of their supercell (96 atoms): 57 s on 4 vCPUs (AMD EPYC).", "HSE06 single point with band energies, 4 runs (12 atoms, bands at 2 k-points): from 10 s (3×3×3 k-mesh) to 24 s (2×2×2 k-mesh) on 16 vCPUs (AMD EPYC), summing to 64 s.", "icet and the learned potential PET-MAD, search for a special quasirandom structure, and its relaxation to start DFT from (96 atoms): 65 s on 4 vCPUs (AMD EPYC).", "r²SCAN+SOC single point with band energies, 2 runs (12 atoms, 2×2×2 k-mesh, bands at 2 k-points): 13 to 16 s each on 4 vCPUs (AMD EPYC).", "r²SCAN+SOC single point with band energies (96 atoms, 1 k-point, bands at 1 k-point): 54 s on 16 vCPUs (AMD EPYC).", "HSE06 single point with unfolded bands (96 atoms, 1 k-point, bands at 2 k-points): 21 min on 16 vCPUs (AMD EPYC).", "Together these used 7.3 vCPU-hours.", "Its runs, timed or not, include those on its pure end members."]}}